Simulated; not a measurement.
{"formula": "CaEuP2O7", "space_group": "P-1", "property": "electric field gradients and quadrupole couplings", "method": {"name": "r²SCAN", "program": "dft", "known_error": "In our tests on 74 crystals, none a known magnet or with a U, 83 quadrupole couplings lay typically 10% from the measured ones, but small ones can be far off, and in four salts with nearly degenerate d orbitals Fe's Mössbauer splittings were mostly 1.6 to 3 times too large."}, "notes": ["The gradients are for atoms at rest. Vzz is the tensor's principal value of largest size. A coupling is the size of eQVzz/h, for the isotope's tabulated quadrupole moment Q (Stone, IAEA, INDC(NDS)-0833, 2021). A site's number counts its element's sites in the structure's order.", "Spin–orbit coupling is left out, which can move the gradients at and beside Eu. In our tests it moved some heavy elements' by next to nothing, and Bi's in Bi₂Se₃ by over half.", "We haven't compared a gradient at Eu with measurement, so the known error doesn't cover it.", "The gradients are those of the magnetic state, whose order, uneven filling of the orbitals or slight distortion can give a site a gradient or an asymmetry that the structure's symmetry forbids. Where it makes a site's atoms differ, the largest is given. An NQR line leaves out the hyperfine field of that order, which would split it.", "The remaining notes are on the crystal's structure and ground state.", "r²SCAN can make the volume of a compound of divalent Eu 5% too small.", "r²SCAN puts europium's filled 4f states too high, so the real gap may be much wider than r²SCAN's.", "r²SCAN can choose the wrong magnetic order, or give one to a crystal that really has none."], "caution": "Some of these results are doubtful; see the notes after them.", "values": {"sites": {"Ca": {"Vzz_1e21_V_per_m2": -1.77, "asymmetry": 0.66, "isotope": "43Ca", "quadrupole_coupling_size_MHz": 1.75, "highest_NQR_line_MHz": 0.358}, "Eu": {"Vzz_1e21_V_per_m2": -10.3, "asymmetry": 0.83, "isotope": "151Eu", "quadrupole_coupling_size_MHz": 224, "highest_NQR_line_MHz": 61.0}, "P1": {"Vzz_1e21_V_per_m2": 6.83, "asymmetry": 0.22}, "P2": {"Vzz_1e21_V_per_m2": 4.9, "asymmetry": 0.4}, "O1": {"Vzz_1e21_V_per_m2": 8.47, "asymmetry": 0.3, "Vzz_axis": "towards a neighbouring P", "isotope": "17O", "quadrupole_coupling_size_MHz": 5.24, "highest_NQR_line_MHz": 1.55}, "O2": {"Vzz_1e21_V_per_m2": 8.41, "asymmetry": 0.25, "Vzz_axis": "towards a neighbouring P", "isotope": "17O", "quadrupole_coupling_size_MHz": 5.21, "highest_NQR_line_MHz": 1.54}, "O3": {"Vzz_1e21_V_per_m2": 8.03, "asymmetry": 0.16, "Vzz_axis": "towards a neighbouring P", "isotope": "17O", "quadrupole_coupling_size_MHz": 4.97, "highest_NQR_line_MHz": 1.48}, "O4": {"Vzz_1e21_V_per_m2": 13.0, "asymmetry": 0.42, "Vzz_axis": "at 23° to its shortest bond (to P)", "isotope": "17O", "quadrupole_coupling_size_MHz": 8.02, "highest_NQR_line_MHz": 2.33}, "O5": {"Vzz_1e21_V_per_m2": 8.21, "asymmetry": 0.17, "Vzz_axis": "towards a neighbouring P", "isotope": "17O", "quadrupole_coupling_size_MHz": 5.08, "highest_NQR_line_MHz": 1.52}, "O6": {"Vzz_1e21_V_per_m2": 8.48, "asymmetry": 0.4, "Vzz_axis": "towards a neighbouring P", "isotope": "17O", "quadrupole_coupling_size_MHz": 5.25, "highest_NQR_line_MHz": 1.53}, "O7": {"Vzz_1e21_V_per_m2": 8.04, "asymmetry": 0.23, "Vzz_axis": "towards a neighbouring P", "isotope": "17O", "quadrupole_coupling_size_MHz": 4.98, "highest_NQR_line_MHz": 1.48}}}, "structure": {"cell": {"a": 6.833, "b": 6.828, "c": 6.872, "alpha": 65.29, "beta": 84.23, "gamma": 88.32}, "sites": [["Ca", "2i", 0.1524, 0.2664, 0.1012], ["Eu", "2i", 0.3695, 0.697, 0.2666], ["P", "2i", 0.1396, 0.1831, 0.6314], ["P", "2i", 0.3563, 0.7739, 0.7652], ["O", "2i", 0.0636, 0.9081, 0.261], ["O", "2i", 0.1366, 0.3528, 0.4027], ["O", "2i", 0.1928, 0.6495, 0.9433], ["O", "2i", 0.2575, 0.9851, 0.5993], ["O", "2i", 0.2543, 0.2439, 0.7757], ["O", "2i", 0.4336, 0.6539, 0.6338], ["O", "2i", 0.4842, 0.1584, 0.133]], "relaxed_in": "r²SCAN", "starting_structure": "a guess, made by putting other elements into another crystal's structure, and relaxing or resizing it with learned potentials"}, "ground_state": {"method": "r²SCAN", "program": "dft", "energy_above_hull_meV_per_atom": 9, "magnetic_order": "ferromagnetic", "kind_of_order_is_decided_in_this_method": false}, "notes_on_the_results": {"notes": ["By Löwdin's projections, O1's p orbital along the axis of Vzz holds 1.55 electrons, and the two across it 1.77 each on average; O4's p orbital along the axis of Vzz holds 1.48 electrons, and the two across it 1.80 each on average; O6's p orbital along the axis of Vzz holds 1.55 electrons, and the two across it 1.76 each on average. These counts move charge from anions to cations, so they compare only between sites with like neighbours, and to about 0.03 electron. In our tests such counts followed large changes of a gradient, but not always those of about 10%.", "Where the asymmetry is near 1, Vzz's sign and axis say little.", "The remaining notes are on the crystal's structure and ground state.", "Going by its formulas, the lowest mixture of competing phases holds more trivalent Eu than the crystal does. r²SCAN binds that ion too weakly, and so puts the crystal too low against that mixture.", "The magnetic order is undecided, since the lowest states are too close to rank with confidence.", "The gap depends on the order: in r²SCAN and on the same k-points, another state, with opposed spins and no net moment, has a gap that is 0.08 eV wider."]}, "run_times": {"this_property": ["r²SCAN single point with electric field gradients (22 atoms, 192 k-points, spin-polarised): 2.2 min on 16 vCPUs (Intel Xeon).", "r²SCAN single point (22 atoms, 192 k-points, spin-polarised): 2.1 min on 16 vCPUs (Intel Xeon).", "Together these used 70 vCPU-minutes."]}}